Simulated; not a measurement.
{"formula": "Sc2HfSi2", "space_group": "P4/mbm", "property": "electric field gradients and quadrupole couplings", "method": {"name": "r²SCAN", "program": "dft", "known_error": "In our tests on 74 crystals, none a known magnet or with a U, 83 quadrupole couplings lay typically 10% from the measured ones, but small ones can be far off, and in four salts with nearly degenerate d orbitals Fe's Mössbauer splittings were mostly 1.6 to 3 times too large."}, "notes": ["The gradients are for atoms at rest. Vzz is the tensor's principal value of largest size. A coupling is the size of eQVzz/h, for the isotope's tabulated quadrupole moment Q (Stone, IAEA, INDC(NDS)-0833, 2021).", "Spin–orbit coupling is left out, which can move the gradients at and beside Hf. In our tests it moved some heavy elements' by next to nothing, and Bi's in Bi₂Se₃ by over half.", "The gradients are those of the magnetic state, whose order, uneven filling of the orbitals or slight distortion can give a site a gradient or an asymmetry that the structure's symmetry forbids. Where it makes a site's atoms differ, the largest is given. An NQR line leaves out the hyperfine field of that order, which would split it."], "caution": "Some of these results are doubtful; see the notes after them.", "structure": {"cell": {"a": 7.024, "c": 3.833}, "sites": [["Sc", "4g", 0.1738, 0.6738, 0], ["Hf", "2b", 0, 0, 0.5], ["Si", "4h", 0.3752, 0.8752, 0.5]], "relaxed_in": "r²SCAN", "starting_structure": "a calculated one from the Alexandria database"}, "values": {"sites": {"Sc": {"Vzz_1e21_V_per_m2": 0.41, "asymmetry": 0.78, "Vzz_axis": "at right angles to c", "isotope": "45Sc", "quadrupole_coupling_size_MHz": 2.16, "highest_NQR_line_MHz": 0.433}, "Hf": {"Vzz_1e21_V_per_m2": 16.4, "asymmetry": 0.0, "isotope": "177Hf", "quadrupole_coupling_size_MHz": 1338, "highest_NQR_line_MHz": 287}, "Si": {"Vzz_1e21_V_per_m2": 2.18, "asymmetry": 0.98}}}, "ground_state": {"method": "r²SCAN", "program": "dft", "energy_above_hull_meV_per_atom": 98, "magnetic_order": "ferromagnetic", "kind_of_order_is_decided_in_this_method": false}, "notes_on_the_results": {"notes": ["At Hf and Si, a coarser mesh of k-points may change the gradient by up to a quarter, or by 0.04 × 10²¹ V/m² where it is small.", "Where the asymmetry is near 1, Vzz's sign and axis say little.", "The remaining notes are on the crystal's structure and ground state.", "The magnetic order is undecided, since the lowest states are too close to rank with confidence. DFT often gives a metal weak moments that the real one lacks, so this one's may not be real."]}, "run_times": {"this_property": ["r²SCAN single point with electric field gradients, 2 runs (10 atoms, spin-polarised): 27 s (980 k-points) and 1.7 min (2,106 k-points) on 16 vCPUs."]}}